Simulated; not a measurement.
{"formula": "C10H5ClO3", "space_group": "P-1", "property": "electric field gradients and quadrupole couplings", "method": {"name": "r²SCAN+rVV10", "program": "dft", "known_error": "In our tests on 74 crystals, 83 quadrupole couplings of various elements lay typically 10% from the measured ones, and within 25% four times in five, though small ones can be far off."}, "notes": ["The gradients are for atoms at rest. Vzz is the tensor's principal value of largest size. A coupling is the size of eQVzz/h, for the isotope's tabulated quadrupole moment Q (Stone, IAEA, INDC(NDS)-0833, 2021). A site's number counts its element's sites in the structure's order.", "Our tests had no ²H. Where water or a CH₃, NH₃ or NH₄ group turns, a measured coupling is an average, and can be far smaller.", "The remaining notes are on the crystal's structure and ground state.", "In a crystal of molecules, the gap in r²SCAN+rVV10 was typically 35 to 45% narrower than by G₀W₀ in our tests."], "values": {"sites": {"C1": {"Vzz_1e21_V_per_m2": 3.19, "asymmetry": 0.3}, "C2": {"Vzz_1e21_V_per_m2": 5.09, "asymmetry": 0.27}, "C3": {"Vzz_1e21_V_per_m2": 1.3, "asymmetry": 0.11}, "C4": {"Vzz_1e21_V_per_m2": 2.02, "asymmetry": 0.16}, "C5": {"Vzz_1e21_V_per_m2": 4.09, "asymmetry": 0.18}, "C6": {"Vzz_1e21_V_per_m2": -3.78, "asymmetry": 0.57}, "C7": {"Vzz_1e21_V_per_m2": 2.71, "asymmetry": 0.25}, "C8": {"Vzz_1e21_V_per_m2": -3.32, "asymmetry": 0.5}, "C9": {"Vzz_1e21_V_per_m2": 2.88, "asymmetry": 0.28}, "C10": {"Vzz_1e21_V_per_m2": -4.92, "asymmetry": 0.32}, "H1": {"Vzz_1e21_V_per_m2": 2.76, "asymmetry": 0.06, "isotope": "2H", "quadrupole_coupling_size_MHz": 0.191, "highest_NQR_line_MHz": 0.146}, "H2": {"Vzz_1e21_V_per_m2": 2.43, "asymmetry": 0.03, "isotope": "2H", "quadrupole_coupling_size_MHz": 0.168, "highest_NQR_line_MHz": 0.127}, "H3": {"Vzz_1e21_V_per_m2": 2.82, "asymmetry": 0.07, "isotope": "2H", "quadrupole_coupling_size_MHz": 0.195, "highest_NQR_line_MHz": 0.15}, "H4": {"Vzz_1e21_V_per_m2": 2.71, "asymmetry": 0.06, "isotope": "2H", "quadrupole_coupling_size_MHz": 0.188, "highest_NQR_line_MHz": 0.143}, "H5": {"Vzz_1e21_V_per_m2": 2.83, "asymmetry": 0.06, "isotope": "2H", "quadrupole_coupling_size_MHz": 0.196, "highest_NQR_line_MHz": 0.15}, "O1": {"Vzz_1e21_V_per_m2": -18.2, "asymmetry": 0.33, "isotope": "17O", "quadrupole_coupling_size_MHz": 11.3, "highest_NQR_line_MHz": 3.32}, "O2": {"Vzz_1e21_V_per_m2": -16.8, "asymmetry": 0.03, "isotope": "17O", "quadrupole_coupling_size_MHz": 10.4, "highest_NQR_line_MHz": 3.11}, "O3": {"Vzz_1e21_V_per_m2": 14.6, "asymmetry": 0.07, "isotope": "17O", "quadrupole_coupling_size_MHz": 9.05, "highest_NQR_line_MHz": 2.71}, "Cl": {"Vzz_1e21_V_per_m2": 35.8, "asymmetry": 0.14, "Vzz_axis": "towards a neighbouring C", "isotope": "35Cl", "quadrupole_coupling_size_MHz": 70.7, "highest_NQR_line_MHz": 35.5}}}, "structure": {"cell": {"a": 6.527, "b": 6.77, "c": 10.173, "alpha": 71.17, "beta": 85.38, "gamma": 69.55}, "sites": [["C", "2i", 0.0257, 0.1973, 0.3497], ["C", "2i", 0.0502, 0.2933, 0.6952], ["C", "2i", 0.0713, 0.2623, 0.8437], ["C", "2i", 0.0731, 0.7433, 0.9255], ["C", "2i", 0.1186, 0.7199, 0.07], ["C", "2i", 0.1411, 0.2046, 0.1203], ["C", "2i", 0.1928, 0.171, 0.2574], ["C", "2i", 0.1902, 0.7466, 0.6953], ["C", "2i", 0.2406, 0.7187, 0.8309], ["C", "2i", 0.2713, 0.2202, 0.8987], ["H", "2i", 0.0634, 0.1795, 0.4556], ["H", "2i", 0.1194, 0.6541, 0.3448], ["H", "2i", 0.3608, 0.1271, 0.2908], ["H", "2i", 0.4165, 0.2115, 0.8382], ["H", "2i", 0.4071, 0.6739, 0.8672], ["O", "2i", 0.2054, 0.2637, 0.6198], ["O", "2i", 0.3019, 0.6908, 0.1123], ["O", "2i", 0.3112, 0.1876, 0.0312], ["Cl", "2i", 0.3963, 0.7113, 0.5783]], "relaxed_in": "r²SCAN+rVV10", "starting_structure": "a measured one from the Crystallography Open Database"}, "ground_state": {"method": "r²SCAN+rVV10", "program": "dft", "energy_above_hull_meV_per_atom": 308, "magnetic_order": "none"}, "notes_on_the_results": {"notes": ["By Löwdin's projections, Cl's p orbital along the axis of Vzz holds 1.25 electrons, and the two across it 1.93 each on average. These counts move charge from anions to cations, so they compare only between sites with like neighbours, and to about 0.03 electron. In our tests such counts followed large changes of a gradient, but not always those of about 10%."]}, "run_times": {"this_property": ["r²SCAN+rVV10 single point with electric field gradients (38 atoms, 120 k-points): 20 s on 16 vCPUs (Intel Xeon).", "r²SCAN+rVV10 single point (38 atoms, 120 k-points): 44 s on 16 vCPUs (Intel Xeon).", "Together these used 17 vCPU-minutes."]}}